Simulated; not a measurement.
{"film": "RuAl", "face": "RuAl(110)", "precursor": "[RuCl2(CO)3]2", "co_reactants": ["AlCl3", "H2"], "about": "A calculated cycle of thermal atomic layer deposition (ALD), in growth on one face of the film itself, so it says nothing of nucleation on another material. Its values are calculated, and use a measurement only where they say so. The precursor and the process may never have been tried, and volatility wasn't calculated. * marks an adsorbed species, (g) a gas and (s) a solid. Formulas show which atoms are joined, and no multiple bonds.", "caveat": "In rev-vdW-DF2's tests of this slab with Cl, CO and an adatom, a finer k-mesh than the energies' moved an energy of adsorption by up to 0.007 eV (0.4%), a wider cell (where the site was the same) by 0.01 eV (0.6%), and more held layers by 0.05 eV (2.7%), where the percentages are of those energies' mean size. The clean slab has no moment in rev-vdW-DF2, but r²SCAN+rVV10 has a magnetic state that is 1 meV an atom lower, which isn't used.", "series": ["Thermal ALD on RuAl(110) with AlCl3 and then H2, in which the metal's precursor changes", "Thermal ALD on RuAl(110) from [RuCl2(CO)3]2, in which the co-reactant changes", "Thermal ALD from [RuCl2(CO)3]2 and AlCl3 and then H2, in which the film or its face changes"], "conditions": "[RuCl2(CO)3]2 at 10 Pa for 2 s, then AlCl3 at 100 Pa for 10 s, then H2 at 100 Pa for 10 s, each followed by 5 s in vacuum. Single RuCl2(CO)3 units are in equilibrium with larger molecules, which are taken to land as such units with no barrier. Single AlCl3 units are in equilibrium with larger molecules, which are taken to land as such units with no barrier.", "method": {"slab": "The slab was cut from the crystal at rev-vdW-DF2's lattice (a = 2.993 Å), and is 6.3 Å thick, with its lowest 50% of atoms held and Al and Ru outermost. In rev-vdW-DF2 its surface energy is 42% above that of the lowest face that was tried, (100), at chemical potentials midway between those of the film's equilibria with its two neighbouring solids.", "dft": "Plane-wave PAW DFT in our DFT code. Each adsorbed fragment and each step was calculated alone on a slab about 11 to 14 Å wide. Learned potentials proposed poses and paths, and rev-vdW-DF2 gave the structures and the adsorbates' harmonic vibrations. r²SCAN+rVV10, optB88-vdW and RPBE are single points on those. optB88-vdW is close kin to rev-vdW-DF2, so their agreement shows little. RPBE has no dispersion, and can leave a molecule unbound on those structures, which acts as a false barrier to its landing, so its kinetics means little for bulky precursors. r²SCAN+rVV10 would make this slab a magnet, so for states with a moment it ran without spin, and rev-vdW-DF2's change with spin was added. ", "network": "The steps were listed by rule: the loss of each ligand, the scissions of small fragments, chosen transfers of H and of ligands, and the ways to volatile products. A step outside that list may be faster. A metal complex or silane that any of our cycles doses is taken only in the pose in which it lands, even where a step makes it on the face. Some have a form that is lower by 0.2 to about 2 eV, so such a step can be far too slow. No step here joins C* to C2*, which can matter. The co-reactant by itself runs on all this cycle's steps, which depend on the precursor's ligands, so its own deposit, and whether growth counts as self-limited, can differ greatly between cycles on one face.", "rates": "Harmonic transition-state theory, on the adsorbates' own modes less a saddle's lowest, with those under 50 cm⁻¹ raised to that, and ideal gases with their full entropy. There's no tunnelling, and equivalent paths count once. Diffusion and a molecule's landing in its adsorbed state are assumed to have no barrier. An atom joins or leaves a solid, with no barrier, as a bare adatom. On a flat face a lone one usually lies well above the solid, so the last ligand may leave more easily at a real step or island. A metal atom can also do so with one of the face's O, as at a kink, and in a further run with one halogen. Either can give etching, which may or may not be real. Where DFT's layers of a compound film's own elements, or of Al or Zn, gather into islands, atoms also pass straight between those and the solids, which can speed etching as well as growth, though a step's values are a lone adatom's. Other atoms first have to leave theirs.", "simulation": "Our own mean-field rate equations, with 15 sites a nm² and nothing fitted to measurements, ran from the clean face for up to 100 cycles. Residues can go on building up for thousands, so even a growth that isn't marked as still changing may later fall, or stop. By-products never return, one with a metal, Si or B but no C or H leaves no faster than its vapour pressure in that functional allows (where it isn't also a reactant, and the calculated solids and 100 Pa of O2 can make it up; RPBE's is often many powers of ten above the others', and can give false etching), and the face keeps its structure. In a cycle, residues stay on top and block the face, and a solid that their chemical potentials favour is only noted. The precursor was also run by itself, on the steps that all its cycles on this face share, and once more with its metal's carbides, nitrides, oxides and phosphides free to grow and one atomic layer of the film within reach. Any carbon of its own can also become graphite, with no barrier, in a third such run, and in no other. In those three its own O, and its N except on a nitride, are crowded as its other fragments are. No other solid has a surface of its own, so the model can miss the growth of an oxide that ends a real window. The cycles ended sooner only where they repeated exactly, or were very slow to integrate. Any others are marked as still changing if their deposit varied by over 5% plus 0.005 atoms a nm² in the last 30, unless they swing. A swing's mean can depend on the time steps. The metal and each calculated compound of the film's two elements can grow, with no barrier to nucleation or to mixing, though a bare metal atom reaches a compound only through its pure solid, and one atomic layer of the earlier film can react in each cycle, or in the whole of a reactant's run by itself. Many windows rest on that depth. Bare foreign adatoms that are under 1e-20 a site name no solid, unless the face also holds islands of them, or bare carbon chains. A gas whose solids weren't calculated is assumed to have another halide's vapour pressure: RuCl3 takes RuI3's. In rev-vdW-DF2 at 300 °C, 37 pairs of one metal's like chlorides, bromides and iodides, of which at least one was under 100 Pa, differed by a mean 0.8 powers of ten (6% of the free energy of vaporisation), and Mo's and Rh's fluorides by up to 4.", "crowding": "A fragment's binding weakens as in DFT's layers of it, or of one with the same two or more atoms other than H, and steeply beyond the densest, which a small cell can make too sharp for a large ligand. Any other, and NH3, is raised by the layer's spreading pressure times its van der Waals footprint, and if it's volatile by at most its binding. Any attraction in DFT's layers is left out, unless single atoms gather into islands. A gas with a calculated vapour pressure counts as volatile above 1e-4 Pa, a sharp switch that can itself start or stop the growth. Only this cycle's own layers lend their curves, so another cycle on this face may crowd the same fragment differently. A molecule that may lie on top of the layer takes almost no room, so one that evaporates slowly can pile up past a layer. A metal complex's saddle is raised as its reactants are, and any other by the mean of its two sides. There are no hydrogen bonds between unlike species, so NH3 and H2O are hindered too much. In 5678 of our rev-vdW-DF2 calculations of a fragment or a saddle in a layer of another, made after this rule was chosen, the mean rise was 0.52 eV, and 0.80 eV by this rule, whose mean error was 0.50 eV (77% of the rises' mean size). 40% of those layers were of O, CO, Cl or F, and 75% on pure metals. A full layer can jam, since a step's products need their whole size in it, which can give a false lack of growth. Growth can be very sensitive to those sizes: making one residue 7% smaller cut one cycle's a hundredfold, and giving fragments that differ only in H their own sizes, in place of one, moved some onsets by over 200 K, in several functionals alike. The model also assumes that H crowds only H, that bare metal atoms crowd only each other, that a co-reactant's own O, N, halogen, Si, B, Al or Zn species crowd only each other (but for O beside a halide or oxide precursor), and that all the rest crowd each other. In DFT's layers those groups do crowd each other. The assumption stands in for a real layer's defects and for reactions on top of it, so the groups' amounts can add up to more than a real face holds. One further run has a single group."}, "checks_against_measurements": ["This model missed our pass mark against published processes (70% of each outcome right, and temperatures within 50 K, better than guessing their median and 75% in order). So did an earlier version, whose cases guided its changes. It ran at its own doses, on flat faces, and is fitted to no case, but wasn't built blind to any. Growth counted, self-limited or not, at any temperature that the paper tried, unless one foreign solid stayed favoured. The figures are rev-vdW-DF2's. Its new cases are too few for a pass. Of 6 processes that grew the metal, it grew it in 3, but all of those are just old cases with one more dose. In 6 that grew an oxide or a nitride, it grew no metal, but nothing else either. For 7 precursors, its temperatures of decomposition were a mean 219 K from the published ones (42% of the absolute temperature; +162 K with its sign), or 120 K (23%; +40 K) if their carbon can become graphite, against 85 K for guessing their median. Many of the published ones are only upper bounds, and one is disputed. On the old cases, which are no test of the changes, it grew the metal in 19 of the 24 that did (RPBE in 4, and rev-vdW-DF2 in 2 if every adsorbate crowds every other), and wrongly in 3 of the 11 that didn't. It was off by 78 K (16%; +58 K) in 18 lowest reported temperatures of growth, against 47 K for guessing, and by 267 K (50%; +255 K) in 8 of decomposition, or 126 K (24%; +37 K) with graphite, against 86 K. Temperatures outside 50 to 650 °C count as those ends, and without graphite 9 of the 15 precursors didn't decompose below 650 °C. Most of the processes that grew the metal burn the ligands of Ru, Rh or Ir, and none confirms the model's growth from a chloride, or of a silicide or an aluminide.", "The model also missed our pass mark on published processes for Co, Cu, Ni, Pt, W and four nitrides, with no silicide or aluminide among them. They were listed beforehand, but the model was then changed after runs on closely related cycles, and a few weren't calculated. In rev-vdW-DF2 it grew the metal in 13 of 15 that did (7 if every adsorbate crowds every other, and 4 in RPBE), though two of those were only a Cu precursor's own decomposition. The count stayed at 13 until more of nitrogen's steps were added, which made it 14, but that came after these results had been seen, so the gain is no test. It grew the metal in just 2 of 12 more that had been set aside as poorer tests. It grew a conducting nitride in 2 of 10 that did, and only from 450 °C. Of 28 that gave an oxide, another nitride or nothing, it wrongly grew the conductor in 11 (4 with that crowding), and nothing in 14. With O₂ or O₃ as the only co-reactant, all 12 processes of Co, Cu, Ni and W really gave oxides, but it gave the metal in 7. It was off by a mean 122 K (23% of the absolute temperature; +89 K with its sign) in 11 lowest reported temperatures of growth, most of all on the nitrides, against 79 K for guessing their median. In 11 temperatures of decomposition, many only bounds and none on Cu or Ni, it was off by 264 K (51%; +264 K), or 135 K (26%; +84 K) with graphite, against 66 K. Those figures count as 650 °C the 2 that didn't grow below that, and the 7 that didn't decompose (1 with graphite).", "Against the tabulated enthalpies of 26 whole reactions of 12 precursors (halides, carbonyls and RuO₄), for each molecule of precursor, the mean absolute error was 1.57 eV (47% of the mean size) in rev-vdW-DF2, 1.59 (47%) in r²SCAN+rVV10, 1.94 (57%) in optB88-vdW and 1.76 (52%) in RPBE. Every one was too far uphill in every method, so the methods' spread doesn't show this error. VASP repeated three of them in all but RPBE, and was a further 0.05 to 0.36 eV uphill (2% to 13% of the error). In rev-vdW-DF2, 93 differences between them of over 0.3 eV (5.1 on average) were 15% off, and 95% had the right sign. So rev-vdW-DF2 missed our pass mark (0.5 eV and 15%). For 3 that burn two precursors' ligands, the mean absolute error was 5.53 eV (8.9% of the mean size) in rev-vdW-DF2, 4.46 (7.1%) in r²SCAN+rVV10, 5.67 (9.1%) in optB88-vdW and 4.88 (7.8%) in RPBE. So rev-vdW-DF2 missed our pass mark (the same).", "Against 15 barriers of small molecules on Ru, Rh, Ir and NiAl, derived from measurements (three are those of functionals that match molecular beams, one of them RPBE), the mean absolute error was 0.41 eV (46% of the mean size) in rev-vdW-DF2, 0.50 (55%) in r²SCAN+rVV10, 0.35 (39%) in optB88-vdW and 0.16 (18%) in RPBE. On average rev-vdW-DF2 put the 7 from the gas 0.56 eV (77%) too low, the 5 splittings on the surface 0.29 eV (31%) too low and the 3 recombinations 0.28 eV (22%) too high. In rev-vdW-DF2, 29 differences between them of over 0.2 eV (0.87 on average) were 58% off, and 86% had the right sign. So rev-vdW-DF2 missed our pass mark (0.2 eV and 25%, with differences under 50% off and 85% right in sign). RPBE met it. Trends between faces are barely tested. No measured case had a halogen, a precursor or a large ligand, or was on Mo or a silicide.", "Against 9 binding energies of H, O and small molecules on Ru, Rh and Ir, derived from measurements, the mean absolute error was 0.33 eV (29% of the mean size) in rev-vdW-DF2, 0.49 (43%) in r²SCAN+rVV10, 0.33 (29%) in optB88-vdW and 0.29 (25%) in RPBE. In rev-vdW-DF2, all of them were too strong. RPBE's error is mostly that of NH₃ and two alkanes, which it binds too weakly or not at all. In rev-vdW-DF2, 7 differences between them of over 0.2 eV (0.61 on average) were 25% off, and 100% had the right sign. So rev-vdW-DF2 missed our pass mark (0.2 eV and 25%, with differences under 50% off and 85% right in sign). Trends between faces are barely tested. No measured case had a halogen, a precursor or a large ligand, or was on Mo or a compound."], "this_network": {"fragments": 59, "steps": {"with a saddle": 88, "with no saddle on their lowest proposed path": 1, "with an estimated top": 4, "dropped, since a fragment of theirs falls apart by itself": 3}, "layers": 14}, "how_steps_are_given": "Each functional's list is the reaction energy and the barrier (electronic, in eV), and log10 of the rate constant per second at 200, 300 and 400 °C. All are for the bare face, and count from reactants that lie apart, so crowding changes them. A rate is the constant times each reactant's coverage, and a landing's is for one site at its dose's pressure. The bonds and the prefactor are rev-vdW-DF2's, and the prefactor goes with the electronic barrier at 300 °C. The lists of fastest steps rank only scissions, chosen transfers and desorption, and not additions or most other reverse steps, which may be faster.", "cycle": {"simulation": "rev-vdW-DF2's at 250 °C", "outcome": "self-limited growth, off the film's composition", "its last cycle's balance for each Ru atom, to two figures, without traces but with side reactions, which an endless supply of gas can make huge": "0.48 [RuCl2(CO)3]2(g) + H2(g) → Ru(s) + 3 CO(g) + 2 HCl(g)", "route": "One closed route along that cycle's net flows, for one unit of Ru. Others run beside it, so its net reaction needn't be the balance. On balance this route takes up no AlCl3.", "net": {"reaction": "1/2 [RuCl2(CO)3]2(g) + H2(g) → Ru(s) + 3 CO(g) + 2 HCl(g)", "electronic energy, and free energy at 200, 300 and 400 °C with each gas at 1 bar, in eV": {"rev-vdW-DF2": [3.17, 0.48, -0.04, -0.54], "r²SCAN+rVV10": [3.48, 0.79, 0.28, -0.23], "optB88-vdW": [3.27, 0.58, 0.06, -0.44], "RPBE": [2.64, -0.05, -0.56, -1.07]}, "agreement": "The functionals disagree on the sign at 300 °C, where they differ by up to 0.84 eV, or 357% of its mean size.", "by_other_methods": {"about": "Enthalpy at 298 K, partly from measurement. The gases and the solid's free atoms are in each method, in Gaussians, with rev-vdW-DF2's vibrations. The atoms condense by their elements' measured enthalpies of sublimation (CRC Handbook, 2000), and a compound forms from its elements in rev-vdW-DF2. It has no spin–orbit coupling, whose lowering of a heavy atom would put deposition further downhill. No rate or simulation uses it. Against the tabulated enthalpies of 12 reductions of gaseous halides and oxides by H₂, the mean absolute error was 0.46 eV (20% of the mean size) in ωB97M-V, 0.55 (23%) in ωB97M(2) and 0.35 (15%) in CCSD(T). So ωB97M-V missed our pass mark (0.5 eV and 15%). On the 26 reactions by which the slabs' methods were checked, the mean absolute error was 0.72 eV (21% of the mean size) in ωB97M-V, 0.85 (25%) in ωB97M(2) and 0.32 (9.4%) in CCSD(T). On the 3 that burn ligands, the mean absolute error was 1.68 eV (2.7% of the mean size) in ωB97M-V, 1.68 (2.7%) in ωB97M(2) and 0.32 (2.1%) in CCSD(T) (on the 1 that gave a value). No scored case had Rh or Ir.", "enthalpy_at_25_°C_eV": {"CCSD(T)": 2.09, "ωB97M-V": 1.74, "ωB97M(2)": 2.51}}}, "doses": [{"dose": "[RuCl2(CO)3]2", "sum": "1/2 [RuCl2(CO)3]2(g) → Ru(s) + 3 CO(g) + 2 Cl*", "steps": [{"step": "[RuCl2(CO)3]2(g) → 2 RuCl2(CO)3*", "times": "1/2", "rev-vdW-DF2": [-7.92, 0.0, 3.6, 3.4, 2.5], "r²SCAN+rVV10": [-9.01, 0.0, 3.6, 3.5, 3.3], "optB88-vdW": [-7.36, 0.0, 3.6, 3.5, 2.9], "RPBE": [-4.23, 0.0, 0.7, -1.3, -2.7]}, {"step": "RuCl2(CO)3* → RuCl2(CO)2* + CO*", "rev-vdW-DF2": [-0.78, 0.3, 9.9, 10.4, 10.8], "r²SCAN+rVV10": [-0.83, 0.33, 9.5, 10.1, 10.6], "optB88-vdW": [-0.76, 0.28, 10.0, 10.6, 10.9], "RPBE": [-0.75, 0.25, 10.4, 10.8, 11.2], "bonds_at_the_saddle": "Ru–C 2.65 Å", "log10_prefactor": 13.1}, {"step": "RuCl2(CO)2* → RuCl2(CO)* + CO*", "rev-vdW-DF2": [0.0, 0.32, 9.7, 10.3, 10.7], "r²SCAN+rVV10": [0.15, 0.42, 8.6, 9.3, 9.9], "optB88-vdW": [-0.1, 0.26, 10.3, 10.7, 11.1], "RPBE": [-0.29, 0.24, 10.5, 10.9, 11.3], "bonds_at_the_saddle": "Ru–O 2.73 Å", "log10_prefactor": 13.1}, {"step": "RuCl2(CO)* → RuCl2* + CO*", "rev-vdW-DF2": [-0.17, 0.34, 9.2, 9.8, 10.3], "r²SCAN+rVV10": [-0.09, 0.32, 9.4, 10.0, 10.4], "optB88-vdW": [-0.24, 0.33, 9.2, 9.9, 10.3], "RPBE": [-0.5, 0.23, 10.3, 10.7, 11.0], "bonds_at_the_saddle": "Ru–C 2.96 Å", "log10_prefactor": 12.8}, {"step": "RuCl2* → RuCl* + Cl*", "rev-vdW-DF2": [-0.27, 0.41, 8.0, 8.8, 9.3], "r²SCAN+rVV10": [-0.23, 0.38, 8.4, 9.1, 9.6], "optB88-vdW": [-0.25, 0.41, 8.1, 8.8, 9.4], "RPBE": [-0.36, 0.39, 8.3, 9.0, 9.5], "bonds_at_the_saddle": "Ru–Cl 3.33 Å", "log10_prefactor": 12.4}, {"step": "RuCl* → Ru* + Cl*", "rev-vdW-DF2": [0.26, 0.54, 6.6, 7.6, 8.3], "r²SCAN+rVV10": [0.22, 0.55, 6.5, 7.6, 8.3], "optB88-vdW": [0.29, 0.55, 6.6, 7.6, 8.3], "RPBE": [0.52, 0.76, 4.3, 5.7, 6.7], "bonds_at_the_saddle": "Ru–Cl 2.88 Å", "log10_prefactor": 12.4}, {"step": "CO* → CO(g)", "times": "3", "rev-vdW-DF2": [2.26, 2.26, -7.7, -3.7, -0.9], "r²SCAN+rVV10": [2.42, 2.42, -9.4, -5.1, -2.1], "optB88-vdW": [2.2, 2.2, -7.1, -3.2, -0.5], "RPBE": [1.9, 1.9, -3.9, -0.5, 1.8], "log10_prefactor": 16.2}, {"step": "Ru* → Ru(s)", "reaction_energy_eV": {"rev-vdW-DF2": -1.53, "r²SCAN+rVV10": -1.58, "optB88-vdW": -1.46, "RPBE": -1.42}}]}, {"dose": "H2", "sum": "H2(g) + 2 Cl* → 2 HCl(g)", "steps": [{"step": "H2(g) → H2*", "rev-vdW-DF2": [-0.78, 0.0, 5.8, 5.7, 5.7], "r²SCAN+rVV10": [-0.94, 0.0, 5.8, 5.7, 5.7], "optB88-vdW": [-0.69, 0.0, 5.8, 5.7, 5.7], "RPBE": [-0.56, 0.0, 5.8, 5.7, 5.7]}, {"step": "H2* → 2 H*, with no saddle by assumption", "note": "Many starts of H2* fell apart as they relaxed on the learned potential PET-MAD, so the simulation lets it split and rejoin with no saddle, beside any path that has one. DFT didn't test that.", "reaction_energy_eV": {"rev-vdW-DF2": -0.52, "r²SCAN+rVV10": -0.66, "optB88-vdW": -0.5, "RPBE": -0.49}}, {"step": "Cl* + H* → HCl*", "times": "2", "rev-vdW-DF2": [1.66, 1.68, -3.8, -0.6, 1.6], "r²SCAN+rVV10": [1.85, 1.87, -5.9, -2.4, 0.1], "optB88-vdW": [1.62, 1.63, -3.4, -0.2, 2.0], "RPBE": [1.47, 1.49, -1.8, 1.0, 3.0], "bonds_at_the_saddle": "Cl–H 1.32 Å", "log10_prefactor": 14.1}, {"step": "HCl* → HCl(g)", "times": "2", "rev-vdW-DF2": [0.41, 0.41, 10.4, 11.0, 11.4], "r²SCAN+rVV10": [0.5, 0.5, 9.5, 10.2, 10.8], "optB88-vdW": [0.42, 0.42, 10.4, 11.0, 11.4], "RPBE": [-0.01, 0.0, 13.0, 13.1, 13.1], "log10_prefactor": 14.6}]}]}, "competing_reactions": {"fastest_steps_of_each_reactant_and_ligand": {"RuCl2(CO)3*": [{"step": "RuCl2(CO)3* → RuCl(CO)3* + Cl*, with no saddle by assumption", "note": "Many starts of RuCl2(CO)3* fell apart as they relaxed on the learned potential PET-MAD, so the simulation lets it split and rejoin with no saddle, beside any path that has one. DFT didn't test that.", "reaction_energy_eV": {"rev-vdW-DF2": -0.77, "r²SCAN+rVV10": -0.86, "optB88-vdW": -0.69, "RPBE": -0.5}}, {"step": "RuCl2(CO)3* → RuCl(CO)3* + Cl*", "rev-vdW-DF2": [-0.77, 0.1, 11.0, 11.2, 11.3], "r²SCAN+rVV10": [-0.86, 0.07, 11.4, 11.5, 11.5], "optB88-vdW": [-0.69, 0.14, 10.7, 10.9, 11.0], "RPBE": [-0.5, 0.13, 10.8, 11.0, 11.1], "bonds_at_the_saddle": "Ru–Cl 3.21 Å", "log10_prefactor": 12.1}, {"step": "RuCl2(CO)3* → RuCl2(CO)2* + CO*", "values": "as above"}, {"step": "RuCl2(CO)3* → RuCl2(CO)3(g)", "rev-vdW-DF2": [4.9, 4.9, -32.5, -23.4, -17.1], "r²SCAN+rVV10": [5.56, 5.56, -39.5, -29.2, -22.0], "optB88-vdW": [4.66, 4.66, -29.9, -21.3, -15.3], "RPBE": [2.7, 2.7, -9.1, -4.1, -0.6], "log10_prefactor": 19.6}], "AlCl3*": [{"step": "AlCl3* → AlCl2* + Cl*, with no saddle by assumption", "note": "Many starts of AlCl3* fell apart as they relaxed on the learned potential PET-MAD, so the simulation lets it split and rejoin with no saddle, beside any path that has one. DFT didn't test that.", "reaction_energy_eV": {"rev-vdW-DF2": 0.0, "r²SCAN+rVV10": 0.04, "optB88-vdW": 0.06, "RPBE": 0.02}}, {"step": "AlCl3* → AlCl2* + Cl*", "rev-vdW-DF2": [0.0, 0.11, 11.6, 11.8, 11.9], "r²SCAN+rVV10": [0.04, 0.11, 11.6, 11.8, 12.0], "optB88-vdW": [0.06, 0.12, 11.4, 11.7, 11.8], "RPBE": [0.02, 0.17, 10.9, 11.2, 11.5], "bonds_at_the_saddle": "Al–Cl 2.43 Å", "log10_prefactor": 12.8}, {"step": "RuCl2(CO)3* + AlCl3* → RuCl(CO)3* + AlCl4*", "rev-vdW-DF2": [-0.2, 1.67, -5.1, -2.0, 0.2], "r²SCAN+rVV10": [-0.19, 2.01, -8.7, -5.0, -2.4], "optB88-vdW": [-0.23, 1.44, -2.7, 0.0, 1.9], "RPBE": [-0.1, 1.68, -5.2, -2.1, 0.1], "bonds_at_the_saddle": "Ru–Cl 2.72 Å, Cl–Al 3.02 Å", "log10_prefactor": 12.7}, {"step": "AlCl3* → AlCl3(g)", "rev-vdW-DF2": [2.3, 2.3, -7.3, -3.2, -0.4], "r²SCAN+rVV10": [2.6, 2.6, -10.5, -5.9, -2.7], "optB88-vdW": [2.28, 2.28, -7.1, -3.1, -0.3], "RPBE": [1.22, 1.22, 4.2, 6.3, 7.7], "log10_prefactor": 17.0}], "H2*": [{"step": "H2* → 2 H*", "rev-vdW-DF2": [-0.52, 0.02, 13.0, 13.1, 13.1], "r²SCAN+rVV10": [-0.66, 0.01, 13.0, 13.1, 13.1], "optB88-vdW": [-0.5, 0.03, 13.0, 13.1, 13.1], "RPBE": [-0.49, 0.02, 13.0, 13.1, 13.1], "bonds_at_the_saddle": "H–H 1.18 Å", "log10_prefactor": 13.2}, {"step": "H2* → H2(g)", "rev-vdW-DF2": [0.78, 0.78, 6.4, 7.8, 8.7], "r²SCAN+rVV10": [0.94, 0.94, 4.7, 6.4, 7.5], "optB88-vdW": [0.69, 0.69, 7.4, 8.6, 9.4], "RPBE": [0.56, 0.56, 8.7, 9.7, 10.4], "log10_prefactor": 14.7}], "CO*": [{"step": "CO* → C* + O*", "rev-vdW-DF2": [-0.01, 1.72, -5.9, -2.8, -0.6], "r²SCAN+rVV10": [-0.24, 1.76, -6.2, -3.1, -0.8], "optB88-vdW": [0.01, 1.74, -6.1, -3.0, -0.8], "RPBE": [0.45, 2.13, -10.2, -6.3, -3.6], "bonds_at_the_saddle": "C–O 1.71 Å", "log10_prefactor": 12.4}, {"step": "CO* → CO(g)", "values": "as above"}]}, "the_precursor_alone": {"about": "One dose and purge of the precursor on the clean face at 400 °C, in rev-vdW-DF2's simulation.", "gases_given_off_less_taken_up_per_nm2": {"CO(g)": 85, "RuCl2(CO)3(g)": -26, "Cl2(g)": 13, "AlCl3(g)": 7.5, "[RuCl2(CO)3]2(g)": -1.1, "RuCl3(g)": 0.03}, "left_on_each_nm2": {"Cl*": 8.1}, "doubt": "For its gases to leave at 400 °C, the model's crowding has to weaken their binding: Cl2's by at least 2.3 eV. On a real face they may stay, or react in another way.", "one_of_its_routes": "RuCl2(CO)3(g) → Ru(s) + Cl2(g) + 3 CO(g)", "steps": [{"step": "RuCl2(CO)3(g) → RuCl2(CO)3*", "rev-vdW-DF2": [-4.9, 0.0, 1.3, 2.9, 3.6], "r²SCAN+rVV10": [-5.56, 0.0, 0.2, 2.0, 3.1], "optB88-vdW": [-4.66, 0.0, 0.9, 2.5, 3.5], "RPBE": [-2.7, 0.0, 3.7, 3.7, 3.6]}, {"step": "RuCl2(CO)3* → RuCl2(CO)2* + CO*", "values": "as above"}, {"step": "RuCl2(CO)2* → RuCl2(CO)* + CO*", "values": "as above"}, {"step": "RuCl2(CO)* → RuCl2* + CO*", "values": "as above"}, {"step": "RuCl2* → RuCl* + Cl*", "values": "as above"}, {"step": "RuCl* → Ru* + Cl*", "values": "as above"}, {"step": "CO* → CO(g)", "times": "3", "values": "as above"}, {"step": "2 Cl* → Cl2(g)", "note": "No minimum was found for Cl2*, whose pieces stand for it.", "rev-vdW-DF2": [4.57, 4.57, -32.3, -24.0, -18.1], "r²SCAN+rVV10": [5.01, 5.01, -37.1, -27.9, -21.5], "optB88-vdW": [4.54, 4.54, -32.1, -23.8, -18.0], "RPBE": [3.67, 3.67, -22.8, -16.1, -11.4], "log10_prefactor": 16.2}, {"step": "Ru* → Ru(s)", "values": "as above"}]}, "by_thermodynamics": {"about": "Each reactant's most favourable overall reaction by itself or with the film, whatever its rate, among the calculated solids and this network's gases, by rev-vdW-DF2's free energy at 300 °C.", "[RuCl2(CO)3]2": {"reaction": "16/3 RuAl(s) + [RuCl2(CO)3]2(g) → 2 Al2O3(s) + 22/3 Ru(s) + 6 C(s) + 2/3 [AlCl3]2(g)", "electronic energy, and free energy at 200, 300 and 400 °C with each gas at 1 bar, in eV": {"rev-vdW-DF2": [-19.95, -18.26, -17.92, -17.56], "r²SCAN+rVV10": [-20.96, -19.28, -18.93, -18.57], "optB88-vdW": [-20.83, -19.15, -18.81, -18.45], "RPBE": [-14.54, -12.85, -12.51, -12.15]}, "agreement": "The functionals agree on the sign at 300 °C, where they differ by up to 6.42 eV, or 38% of its mean size."}, "AlCl3": {"reaction": "AlCl3(g) → 1/2 [AlCl3]2(g)", "electronic energy, and free energy at 200, 300 and 400 °C with each gas at 1 bar, in eV": {"rev-vdW-DF2": [-0.63, -0.22, -0.14, -0.06], "r²SCAN+rVV10": [-0.72, -0.3, -0.23, -0.15], "optB88-vdW": [-0.65, -0.24, -0.16, -0.08], "RPBE": [-0.46, -0.05, 0.03, 0.11]}, "agreement": "The functionals disagree on the sign at 300 °C, where they differ by up to 0.26 eV, or 186% of its mean size."}, "H2": "none"}, "decomposition_in_the_gas": {"method": "Single points in Gaussian bases in our DFT code, on PBE0-D3(BJ) structures, for the single steps that a search with the learned potential OrbMol-v2 found likeliest. Saddles have transition-state theory's rates, and bonds that break without one a ceiling, from rejoining at every collision. The rates are for 10 Pa of the vapour in 100 Pa of N2, and are forward ones alone, so less is lost where the products rejoin. Surfaces, chains and routes of several steps aren't counted, and can be far faster. Against 5 measured rates of silanes' and aluminium alkyls' eliminations at high pressure, the rates were off by a mean factor of 18.1 in ωB97M-V, 19.8 in PBE0-D3(BJ) and 86.0 in r²SCAN-D4. As free-energy barriers, in ωB97M-V, 8 differences between them of over 0.2 eV (0.68 on average) were 29% off, and 100% had the right sign. So ωB97M-V missed our pass mark (tenfold, with differences under 50% off and 85% right in sign). No transition metal's rate was checked, nor the slowing at low pressure. These rates aren't in the simulation.", "[RuCl2(CO)3]2": {"fastest_at_400_°C": "Ru2Cl4(CO)6 → Ru2Cl4(CO)5 + CO", "doubts": ["Some of these results are doubtful; see the notes after them."], "log10 of a ceiling on the calculated channels' forward rate per second at 200, 300 and 400 °C": {"ωB97M-V": [6.9, 6.8, 6.8], "PBE0-D3(BJ)": [6.9, 6.8, 6.4], "r²SCAN-D4": [6.8, 6.8, 6.2], "ωB97M(2)": [6.9, 6.8, 6.8], "CCSD(T)": [6.9, 6.8, 6.8]}, "note": "The rate also counts the bridged molecule's own channels, which fade as it splits, so it can fall with temperature.", "notes_on_the_results": {"doubts": ["The splitting of Ru2Cl4(CO)6 isn't counted as decomposition. In ωB97M-V, under 0.1% of the formula units in 10 Pa are single RuCl2(CO)3 at 100 °C, and 6.03% at 400 °C. The total lacks their reactions with each other, and the oligomers' own channels, but for a neutral ligand's loss."]}}, "AlCl3": {"fastest_at_400_°C": "AlCl3 → AlCl2 + Cl", "log10 of a ceiling on the calculated channels' forward rate per second at 200, 300 and 400 °C": {"ωB97M-V": [-40.4, -30.4, -24.0], "PBE0-D3(BJ)": [-38.6, -28.8, -22.6], "r²SCAN-D4": [-38.8, -29.1, -22.9], "ωB97M(2)": [-39.3, -29.6, -23.4], "CCSD(T)": [-39.3, -29.6, -23.4]}, "notes_on_the_results": {"doubts": ["The splitting of Al2Cl6 isn't counted as decomposition. In ωB97M-V, 0.134% of the formula units in 10 Pa are single AlCl3 at 100 °C, and 99.8% at 400 °C. The total lacks their reactions with each other, and the oligomers' own channels."]}}, "H2": {"fastest_at_400_°C": "H2 → 2 H", "log10 of a ceiling on the calculated channels' forward rate per second at 200, 300 and 400 °C": {"ωB97M-V": [-39.8, -31.6, -25.8], "PBE0-D3(BJ)": [-38.0, -30.1, -24.5], "r²SCAN-D4": [-39.4, -31.3, -25.6], "ωB97M(2)": [-39.8, -31.6, -25.8], "CCSD(T)": [-40.2, -31.9, -26.1]}}}}, "simulated_growth": {"about": "Simulated every 25 °C. Growth is the metal's atoms a nm² in the last cycle, and counts from 0.15. It's unlimited, as in chemical vapour deposition, if it's over 30 or if a dose of the precursor by itself still deposits over a quarter as much after 200 to 1,900 s of it, on the shared steps, which lack any traps or routes that this cycle's add. That deposit may then still be changing, by tenfold or more. What one reactant deposits otherwise is named at about that share, and etching is a net loss of the metal. Such rates assume an endless supply of gas. Self-limited growth needn't be saturated, since the cycle may clear the residues that stop a reactant by itself. A window is where growth is self-limited, the metal's share of the deposit is within 9 at.% of the film's, the precursor doesn't go on depositing with its residues, and no foreign solid is named. One is named only if it's favoured at the end of every dose (in unlimited growth, of the precursor's), among the elements and the incomplete set of compounds, nearly all binary, that were calculated. The face also has to hold over one atom a nm² of each of its foreign elements, even if only in whole ligands, so a solid may be favoured within a window too. Of several, the one that gains most for each of its atoms is named, though another may be more stable. All four functionals put every checked deposition from a halide, a carbonyl or RuO4 too far uphill, by about half of its enthalpy's mean size, so a lack of growth, or etching, may be false even where they agree.", "doubt": "Any metal from the precursor by itself grows at this compound face's rates, though it would soon cover the face, so such growth may be false. The precursor's carbon has no sink in the model's main runs, so any that stays shuts the face, and limits the growth by assumption. A lack of deposition by the precursor alone, or a window's upper end, is therefore no sign that it's stable. In the other limit, if its carbon can also become graphite with no barrier, which may be too easy, the precursor alone first goes on depositing at 300 °C in rev-vdW-DF2. Only bare C atoms and chains become graphite, so any other fragments can jam the face, and delay that by over 100 K. RuCl3 (which is assumed to be as volatile as RuI3) leaves as fast as its vapour pressure in the model allows at 425 to 525 °C in rev-vdW-DF2; 375 to 625 °C in r²SCAN+rVV10; 425 to 500 °C in optB88-vdW. That rate is an upper bound, and the pressure can be several powers of ten off, so any etching, onset or end of growth there is unsure.", "rev-vdW-DF2": {"outcomes": {"50 to 100 °C": "no growth of RuAl", "125 to 350 °C": "self-limited growth, off the film's composition", "375 to 650 °C": "unlimited growth, off the film's composition"}, "°C": [100, 150, 200, 250, 300, 350, 400], "Ru in a cycle": [0.074, 0.47, 1.5, 5.4, 7.2, 9.1, 18], "Al in a cycle": [0, 0, 0, 0, 0.02, 0.28, 0.17], "Ru from the precursor alone, with no sink for its carbon": [0, 0, 0, 0.017, 0.21, 1.9, 13], "Ru from the precursor alone, if its residues can form solids, and its carbon graphite, with no barrier": [0, 0, 0, 0.017, 0.21, 1.9, 13], "still_changing_in_the_last_cycle": "50 °C", "earlier_cycles_that_did_grow_where_the_last_doesn't,_if_ten_or_more": {"50 °C": 35, "75 °C": 21}, "C left in broken ligands by its first dose": [0, 0, 0, 0, 0, 0, 0], "at_100_°C_where_the_cycles_give_no_growth": {"left_on_each_nm2": {"Cl*": 8.0, "H*": 7.7, "AlCl4*": 3.1}, "most_limiting_step": "CO* → CO(g), in the dose and purge of [RuCl2(CO)3]2. Its barrier on the bare face is 2.26 eV. Made ten times faster both ways, it raises the growth a few cycles later from 0.074 to 0.19, the most of 8 tried that pile up no residue. Over the last 20 of 200 more cycles the mean growth is 0.19 with that haste, and 0.074 without."}}, "r²SCAN+rVV10": {"outcomes": {"50 to 75 °C": "no growth of RuAl, with solid Al2O3 favoured", "100 to 150 °C": "no growth of RuAl", "175 to 400 °C": "self-limited growth, off the film's composition", "425 to 650 °C": "unlimited growth, off the film's composition"}, "°C": [100, 150, 200, 250, 300, 350, 400], "Ru in a cycle": [0.027, 0.14, 0.7, 2.5, 5.6, 6.0, 7.8], "Al in a cycle": [0, 0, 0, 0, 0.029, 0.44, 0.74], "Ru from the precursor alone, with no sink for its carbon": [0.021, 0, 0, 0, 0.01, 0.12, 1.0], "Ru from the precursor alone, if its residues can form solids, and its carbon graphite, with no barrier": [0.021, 0, 0, 0, 0.01, 0.12, 1.0], "still_changing_in_the_last_cycle": "75 to 100 °C", "earlier_cycles_that_did_grow_where_the_last_doesn't,_if_ten_or_more": {"100 °C": 18, "125 °C": 14}, "C left in broken ligands by its first dose": [0, 0, 0, 0, 0, 0, 0], "at_150_°C_where_the_cycles_give_no_growth": {"left_on_each_nm2": {"Cl*": 8.2, "H*": 7.9, "AlCl4*": 3.1}, "most_limiting_step": "CO* → CO(g), in the dose and purge of [RuCl2(CO)3]2. Its barrier on the bare face is 2.42 eV. Made ten times faster both ways, it raises the growth a few cycles later from 0.14 to 0.26, the most of 8 tried that pile up no residue. Over the last 20 of 200 more cycles the mean growth is 0.26 with that haste, and 0.14 without."}}, "optB88-vdW": {"outcomes": {"50 to 100 °C": "no growth of RuAl", "125 to 375 °C": "self-limited growth, off the film's composition", "400 to 650 °C": "unlimited growth, off the film's composition"}, "°C": [100, 150, 200, 250, 300, 350, 400], "Ru in a cycle": [0.14, 0.31, 0.95, 4.7, 6.5, 8.2, 8.8], "Al in a cycle": [0, 0, 0, 0, 0, 0.06, 0.12], "Ru from the precursor alone, with no sink for its carbon": [0, 0, 0, 0, 0.051, 0.46, 3.4], "Ru from the precursor alone, if its residues can form solids, and its carbon graphite, with no barrier": [0, 0, 0, 0, 0.051, 0.46, 3.4], "still_changing_in_the_last_cycle": "50 °C", "earlier_cycles_that_did_grow_where_the_last_doesn't,_if_ten_or_more": {"50 °C": 25, "75 °C": 16}, "C left in broken ligands by its first dose": [0, 0, 0, 0, 0, 0, 0], "at_100_°C_where_the_cycles_give_no_growth": {"left_on_each_nm2": {"Cl*": 8.1, "H*": 4.3, "AlCl4*": 3.1}}}, "RPBE": {"outcomes": {"50 to 75 °C": "no growth of RuAl", "100 to 325 °C": "self-limited growth, off the film's composition", "350 to 650 °C": "unlimited growth, off the film's composition"}, "°C": [100, 150, 200, 250, 300, 350, 400], "Ru in a cycle": [0.24, 0.94, 2.2, 4.1, 4.5, 6.4, 12], "Al in a cycle": [0, 0, 0, 0, 0, 0, 0], "Ru from the precursor alone, with no sink for its carbon": [0, 0.0086, 0.042, 0.16, 0.55, 2.4, 8.1], "Ru from the precursor alone, if its residues can form solids, and its carbon graphite, with no barrier": [0, 0.0086, 0.042, 0.16, 0.55, 2.4, 8.1], "still_changing_in_the_last_cycle": "50 °C", "earlier_cycles_that_did_grow_where_the_last_doesn't,_if_ten_or_more": {"50 °C": 30}, "C left in broken ligands by its first dose": [0, 0, 0, 0, 0, 0, 0], "at_75_°C_where_the_cycles_give_no_growth": {"left_on_each_nm2": {"Cl*": 7.9, "H*": 1.5, "AlCl4*": 0.052}, "most_limiting_step": "Cl* + H* → HCl*, in the dose and purge of H2. Its barrier on the bare face is 1.49 eV. Made ten times faster both ways, it raises the growth a few cycles later from 0.047 to 0.24, the most of 13 tried that pile up no residue. Over the last 20 of 200 more cycles the mean growth is 0.24 with that haste, and 0.047 without."}}, "rev-vdW-DF2, if every adsorbate crowds every other": {"50 °C": "no growth of RuAl, with solid Al2O3 favoured", "75 to 125 °C": "no growth of RuAl", "150 to 325 °C": "self-limited growth, off the film's composition", "350 to 650 °C": "unlimited growth, off the film's composition"}, "rev-vdW-DF2, if a metal atom can join or leave the film with one halogen, as at a kink": {"50 to 100 °C": "no growth of RuAl", "125 to 350 °C": "self-limited growth, off the film's composition", "375 to 650 °C": "unlimited growth, off the film's composition"}}, "one_simulated_cycle": {"about": "Cycle 4 of rev-vdW-DF2's simulation at 250 °C, on each nm². Only the largest amounts are given.", "doses": [{"dose": "[RuCl2(CO)3]2", "gases_given_off_less_taken_up": {"CO(g)": 16, "[RuCl2(CO)3]2(g)": -2.6, "RuCl2(CO)3(g)": -0.19, "Cl2(g)": 0.015, "HCl(g)": 0.014}, "left_after_its_purge": {"Cl*": 8.6, "AlCl4*": 3.1}, "change_in_solids": {"Ru(s)": 5.4}}, {"dose": "AlCl3", "gases_given_off_less_taken_up": {"AlCl3(g)": -0.027, "Cl2(g)": 0.0096}, "left_after_its_purge": {"Cl*": 8.6, "AlCl4*": 3.1}, "change_in_solids": {}}, {"dose": "H2", "gases_given_off_less_taken_up": {"HCl(g)": 11, "H2(g)": -5.4, "AlCl3(g)": 0.026}, "left_after_its_purge": {"Cl*": 6.0, "AlCl*": 2.4, "AlCl3*": 0.48, "AlCl2*": 0.19}, "change_in_solids": {}}]}, "simulated_window_up_to_400_°C": {"rev-vdW-DF2": "none", "r²SCAN+rVV10": "none", "optB88-vdW": "none", "RPBE": "none", "agreement": "No functional has one.", "rev-vdW-DF2, if every adsorbate crowds every other": "none", "rev-vdW-DF2, if a metal atom can join or leave the film with one halogen, as at a kink": "none", "self-limited growth, without the window's other conditions": {"rev-vdW-DF2": "125 to 350 °C", "r²SCAN+rVV10": "175 to 400 °C", "optB88-vdW": "125 to 375 °C", "RPBE": "100 to 325 °C"}}}